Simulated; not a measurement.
{"material": "amorphous Tm₂O₃ on monolayer MoS₂", "family": "amorphous insulators on monolayer channels", "design": {"channel": "MoS2", "host": "Tm", "guest": null, "share": 0.3, "nitrogen": 0}, "what": "one periodic stack of amorphous Tm₂O₃ and monolayer MoS₂, with two interfaces", "formula": "Mo12Tm44H8O70S24", "method": "A stack is periodic, with one perfect trigonal prismatic sheet of 12 formula units between the two faces of a film of the insulator. The film was melted and quenched alone by the learned potential PET-MAD, with every mass set to 25 u, and four hydrogens on each face, which extra anions balance (two H₂O in an oxide). Restraints kept it within 21 Å, the anions apart, and each hydrogen on an anion near its face. That potential, with D3's dispersion, laid the sheet on the film and set the stack's height. Then r²SCAN+rVV10 relaxed its atoms for up to about eight steps at Γ, and r²SCAN at one other k-point lined up the sheet and the film's middle by the potentials at their atoms. The insulator's edges are medians over 6 cells of the glass alone, which PET-MAD quenched and r²SCAN relaxed. They are from PBE0 with 1/ε∞ of exact exchange, in one snapshot of PET-MAD's zero-point and 300 K vibrations. The sheet is cut from the 2H crystal, as r²SCAN+rVV10 relaxes that. Its edges are the free sheet's in HSE06, each moved as spin–orbit coupling moves r²SCAN's. The code is our DFT code, but for the crystal, the spin–orbit shifts and the glass's ε∞, which are VASP's.", "check_against_measurements": {"summary": "This method failed its check, against 20 barriers for holes by photoemission on MoS₂ and WS₂ of one or more layers. A change of insulator was 1.31 eV off (root mean square), where 0.5 was allowed and predicting no change gives 1.28. The values were 1.0 eV off, and the worst, one each of TiO₂ and ZnO, 2.5 eV. Three changes of channel on silica were 0.95 eV off, against 0.57. Six conduction edges by internal photoemission were from 0.4 eV too low to 1.4 eV too high. These figures are from before hydrogen was tethered to the anions in the melt. The channel's gap, which the barrier for electrons subtracts, is unchecked, as are the density, the permittivity and the bonds.", "properties": {}}, "known_limit": "Where our DFT code holds a lanthanide's 4f shell in the core, it uses pslibrary's PAW files with an added f projector. That projector was set by agreement with VASP, so a repeat in VASP isn't wholly independent.", "caveats": ["The barriers rest on the dipoles of the film's faces, which the potential and the assumed amount of hydrogen set, and the standard errors leave that out. The potential feels no long-range field, and nothing keeps a film unpolarised. So a stack's barriers are for the film's middle, between faces whose own can differ by 2 eV. An insulator that is grown on a sheet may meet it quite differently, and its screening of the sheet's gap isn't included.", "A stack has a gap if r²SCAN gives it over 0.3 eV at its one k-point. The others are averaged in, and the mean is unsound if they are the majority.", "The learned potential treated Tm as Lu. DFT has Tm with its 4f shell in the core, so the edges leave out any 4f levels.", "By our own rule, a cell is partly crystallised if its cations' strongest Bragg peak is over half a perfect crystal's. Glassy ones have 0.15 to 0.4 of it, and some lie between.", "The hybrid's gaps of these glasses can miss those of real films by about 2 eV either way. Silica's is 9.9 eV against a measured 8.9 (Afanas'ev and Stesmans, 2000).", "The quick quench leaves defects in some films, such as molecules of water, or silicon with under four anions."], "this_stack": {"electron_barrier_ev": 3.353, "hole_barrier_ev": 0.216, "r2scan_gap_at_one_k_point_ev": 1.036}, "mean_of_all_stacks": {"electron_barrier_ev": 3.193, "hole_barrier_ev": 0.374, "percent_with_a_gap": 100.0}, "partly_crystallised": false, "strongest_bragg_peak_of_the_cations": 0.343, "closest_pair_across_without_hydrogen": {"atoms": "S–O", "angstrom": 3.07}, "hydrogens_on_no_anion": 0, "oxygens_with_two_or_more_hydrogens": 0, "quench_ps": 15.6, "structure_from_learned_potential": {"lattice_angstrom": [[11.0, 0.0, 0.0], [-5.5, 9.526, 0.0], [0.0, 0.0, 24.722]], "sites_fractional": [["Mo", 0.1502, 0.6563, 0.0577], ["S", 0.8162, 0.3204, 0.9959], ["S", 0.8186, 0.3259, 0.1216], ["Mo", 0.3181, 0.99, 0.0593], ["S", 0.9841, 0.6575, 0.9933], ["S", 0.9811, 0.6568, 0.1188], ["Mo", 0.1506, 0.1575, 0.0591], ["S", 0.8154, 0.8239, 0.9963], ["S", 0.8178, 0.8222, 0.1205], ["Mo", 0.3173, 0.4899, 0.0589], ["S", 0.9841, 0.1568, 0.9959], ["S", 0.9847, 0.1584, 0.1224], ["Mo", 0.4842, 0.8229, 0.0598], ["S", 0.1506, 0.4889, 0.9958], ["S", 0.1504, 0.4899, 0.121], ["Mo", 0.4823, 0.3216, 0.0587], ["S", 0.1531, 0.9922, 0.996], ["S", 0.1482, 0.9887, 0.1214], ["Mo", 0.6484, 0.655, 0.0586], ["S", 0.3166, 0.3231, 0.996], ["S", 0.3174, 0.3237, 0.1219], ["Mo", 0.8174, 0.9912, 0.0594], ["S", 0.4829, 0.6571, 0.9963], ["S", 0.4838, 0.6559, 0.1221], ["Mo", 0.6507, 0.1564, 0.0599], ["S", 0.3196, 0.8244, 0.9962], ["S", 0.3164, 0.822, 0.122], ["Mo", 0.816, 0.4889, 0.057], ["S", 0.4848, 0.1558, 0.9965], ["S", 0.484, 0.1575, 0.1222], ["Mo", 0.9839, 0.8234, 0.0571], ["S", 0.6476, 0.4884, 0.9952], ["S", 0.649, 0.4878, 0.1204], ["Mo", 0.9838, 0.3231, 0.0588], ["S", 0.65, 0.99, 0.9972], ["S", 0.6506, 0.9898, 0.1231], ["Tm", 0.0025, 0.3867, 0.5254], ["O", 0.0833, 0.7734, 0.567], ["O", 0.5072, 0.6343, 0.2873], ["Tm", 0.888, 0.0601, 0.5696], ["Tm", 0.0823, 0.9197, 0.3892], ["Tm", 0.6708, 0.4448, 0.7405], ["Tm", 0.7833, 0.4654, 0.4465], ["O", 0.9783, 0.1913, 0.4944], ["Tm", 0.3074, 0.7313, 0.7532], ["Tm", 0.0051, 0.6579, 0.7137], ["O", 0.2252, 0.1047, 0.674], ["Tm", 0.2559, 0.1367, 0.5098], ["O", 0.5414, 0.6591, 0.4676], ["O", 0.1779, 0.5931, 0.5348], ["O", 0.0219, 0.7179, 0.3141], ["O", 0.4988, 0.9704, 0.4826], ["Tm", 0.6637, 0.0966, 0.7635], ["O", 0.7746, 0.765, 0.3239], ["Tm", 0.317, 0.1214, 0.3143], ["O", 0.6399, 0.9212, 0.7201], ["O", 0.7653, 0.611, 0.5176], ["Tm", 0.0833, 0.217, 0.6742], ["O", 0.854, 0.6228, 0.7757], ["O", 0.9364, 0.0042, 0.649], ["Tm", 0.9878, 0.8086, 0.8165], ["O", 0.8911, 0.2227, 0.7034], ["O", 0.9223, 0.9151, 0.7636], ["Tm", 0.7011, 0.7374, 0.4072], ["O", 0.7585, 0.928, 0.5085], ["Tm", 0.3027, 0.0297, 0.7398], ["O", 0.7772, 0.6388, 0.2281], ["O", 0.306, 0.3859, 0.6672], ["Tm", 0.3545, 0.4169, 0.7492], ["O", 0.3059, 0.7359, 0.4357], ["O", 0.5813, 0.5914, 0.7162], ["O", 0.6916, 0.0991, 0.5904], ["Tm", 0.2995, 0.4854, 0.3087], ["O", 0.8832, 0.7259, 0.6573], ["O", 0.6573, 0.518, 0.3893], ["O", 0.4494, 0.2905, 0.7444], ["O", 0.5574, 0.3308, 0.4759], ["O", 0.7564, 0.3222, 0.7684], ["O", 0.3928, 0.6133, 0.7932], ["O", 0.8094, 0.3811, 0.5467], ["O", 0.7518, 0.1061, 0.3046], ["Tm", 0.4513, 0.9341, 0.3913], ["Tm", 0.0987, 0.6106, 0.3962], ["Tm", 0.3151, 0.5591, 0.4722], ["O", 0.3145, 0.4502, 0.3915], ["O", 0.3906, 0.8459, 0.5784], ["Tm", 0.6026, 0.1764, 0.5193], ["Tm", 0.5334, 0.493, 0.521], ["Tm", 0.6358, 0.8647, 0.2987], ["Tm", 0.9723, 0.4939, 0.2843], ["O", 0.5636, 0.4699, 0.6031], ["O", 0.4555, 0.878, 0.3072], ["Tm", 0.0782, 0.9179, 0.6289], ["Tm", 0.6379, 0.5293, 0.2971], ["O", 0.9015, 0.885, 0.433], ["O", 0.0945, 0.4456, 0.4454], ["Tm", 0.9592, 0.8099, 0.504], ["O", 0.4185, 0.5936, 0.5562], ["Tm", 0.712, 0.2511, 0.3438], ["O", 0.1021, 0.6459, 0.2224], ["O", 0.6881, 0.3765, 0.6611], ["O", 0.4145, 0.3469, 0.3116], ["O", 0.4455, 0.964, 0.7958], ["O", 0.7389, 0.2265, 0.4444], ["O", 0.8962, 0.443, 0.3717], ["O", 0.7421, 0.3984, 0.2828], ["O", 0.1824, 0.9399, 0.4711], ["O", 0.0619, 0.0163, 0.5532], ["O", 0.2921, 0.0009, 0.2425], ["Tm", 0.248, 0.8003, 0.2826], ["Tm", 0.1252, 0.2708, 0.4258], ["Tm", 0.5536, 0.8151, 0.5342], ["O", 0.2334, 0.1508, 0.4058], ["O", 0.4932, 0.0792, 0.6934], ["Tm", 0.9609, 0.3468, 0.7725], ["Tm", 0.4426, 0.3406, 0.4031], ["O", 0.9813, 0.6756, 0.4443], ["Tm", 0.4719, 0.5921, 0.6388], ["Tm", 0.8264, 0.2945, 0.6368], ["O", 0.4113, 0.1586, 0.5662], ["O", 0.8435, 0.1478, 0.8157], ["Tm", 0.2651, 0.8222, 0.5077], ["Tm", 0.5327, 0.9328, 0.6472], ["O", 0.1922, 0.062, 0.8133], ["Tm", 0.9588, 0.1431, 0.2953], ["O", 0.0052, 0.28, 0.6008], ["O", 0.0815, 0.0225, 0.3097], ["O", 0.8358, 0.9516, 0.2407], ["O", 0.4985, 0.1697, 0.3671], ["Tm", 0.9942, 0.088, 0.8142], ["Tm", 0.4498, 0.2589, 0.6459], ["Tm", 0.1961, 0.6761, 0.6161], ["O", 0.9585, 0.9326, 0.8782], ["O", 0.9756, 0.5268, 0.6411], ["O", 0.128, 0.2763, 0.764], ["Tm", 0.7982, 0.0633, 0.4391], ["O", 0.1106, 0.5522, 0.7467], ["O", 0.3634, 0.7032, 0.6737], ["O", 0.6371, 0.8908, 0.3879], ["O", 0.3122, 0.3499, 0.4891], ["O", 0.0775, 0.3544, 0.2768], ["O", 0.6377, 0.8111, 0.6169], ["O", 0.1902, 0.8277, 0.6751], ["O", 0.261, 0.9155, 0.3566], ["Tm", 0.7673, 0.8301, 0.6961], ["Tm", 0.8001, 0.5501, 0.6], ["Tm", 0.9361, 0.8226, 0.2679], ["O", 0.9548, 0.1497, 0.3791], ["O", 0.1957, 0.6056, 0.3231], ["O", 0.1592, 0.8114, 0.7776], ["H", 0.7826, 0.58, 0.2007], ["H", 0.8212, 0.9649, 0.2032], ["H", 0.1309, 0.6159, 0.1907], ["H", 0.3208, 0.0313, 0.206], ["H", 0.2397, 0.0827, 0.8476], ["H", 0.4195, 0.9518, 0.8334], ["H", 0.9142, 0.9122, 0.9132], ["H", 0.4936, 0.6688, 0.7887]]}, "structure_after_r2scan": {"lattice_angstrom": [[11.0, 0.0, 0.0], [-5.5, 9.526, 0.0], [0.0, 0.0, 24.722]], "sites_fractional": [["Mo", 0.1248, 0.6263, 0.05], ["S", 0.7907, 0.2925, 0.9871], ["S", 0.7915, 0.2931, 0.1138], ["Mo", 0.2912, 0.9591, 0.0508], ["S", 0.9576, 0.6262, 0.9868], ["S", 0.9583, 0.6258, 0.1132], ["Mo", 0.1243, 0.1256, 0.0503], ["S", 0.7894, 0.7907, 0.9879], ["S", 0.7907, 0.7924, 0.1136], ["Mo", 0.2912, 0.459, 0.05], ["S", 0.9582, 0.1268, 0.9872], ["S", 0.958, 0.1266, 0.1134], ["Mo", 0.4582, 0.7925, 0.0502], ["S", 0.1244, 0.4592, 0.9868], ["S", 0.1247, 0.4591, 0.1128], ["Mo", 0.4577, 0.2923, 0.0504], ["S", 0.1255, 0.959, 0.9876], ["S", 0.1235, 0.9588, 0.114], ["Mo", 0.6236, 0.625, 0.0509], ["S", 0.2909, 0.2919, 0.987], ["S", 0.291, 0.2925, 0.1135], ["Mo", 0.7912, 0.9593, 0.0502], ["S", 0.4581, 0.6258, 0.9872], ["S", 0.4569, 0.6254, 0.1139], ["Mo", 0.6249, 0.1261, 0.0506], ["S", 0.2918, 0.7934, 0.987], ["S", 0.2919, 0.7926, 0.1133], ["Mo", 0.7909, 0.4592, 0.0503], ["S", 0.4577, 0.1255, 0.9874], ["S", 0.4583, 0.1263, 0.1138], ["Mo", 0.9575, 0.7924, 0.0504], ["S", 0.624, 0.4591, 0.9873], ["S", 0.624, 0.4584, 0.1139], ["Mo", 0.9574, 0.2928, 0.0502], ["S", 0.6247, 0.9596, 0.9871], ["S", 0.6247, 0.959, 0.1137], ["Tm", 0.9893, 0.3667, 0.5222], ["O", 0.0467, 0.7611, 0.5722], ["O", 0.519, 0.6372, 0.2804], ["Tm", 0.8574, 0.0404, 0.5891], ["Tm", 0.0953, 0.9295, 0.3964], ["Tm", 0.679, 0.4611, 0.7459], ["Tm", 0.8014, 0.4847, 0.446], ["O", 0.0189, 0.1898, 0.4918], ["Tm", 0.3223, 0.7604, 0.7539], ["Tm", 0.0136, 0.6687, 0.7206], ["O", 0.2307, 0.116, 0.6804], ["Tm", 0.2261, 0.1557, 0.5226], ["O", 0.5491, 0.6687, 0.4687], ["O", 0.1565, 0.5819, 0.537], ["O", 0.0307, 0.7075, 0.304], ["O", 0.5783, 0.0056, 0.4756], ["Tm", 0.6729, 0.1099, 0.766], ["O", 0.7788, 0.7644, 0.3206], ["Tm", 0.3258, 0.1233, 0.3173], ["O", 0.6311, 0.9261, 0.7231], ["O", 0.7741, 0.6187, 0.5152], ["Tm", 0.0901, 0.2267, 0.6783], ["O", 0.8637, 0.6386, 0.785], ["O", 0.9375, 0.0081, 0.6636], ["Tm", 0.9999, 0.8259, 0.8236], ["O", 0.8974, 0.2317, 0.7088], ["O", 0.9237, 0.9269, 0.7732], ["Tm", 0.7006, 0.7382, 0.4042], ["O", 0.7771, 0.9217, 0.5164], ["Tm", 0.3218, 0.0669, 0.7486], ["O", 0.7885, 0.6383, 0.2215], ["O", 0.3215, 0.399, 0.669], ["Tm", 0.3652, 0.4429, 0.7527], ["O", 0.3164, 0.7513, 0.4443], ["O", 0.5862, 0.606, 0.7211], ["O", 0.6847, 0.1047, 0.5946], ["Tm", 0.316, 0.4887, 0.3065], ["O", 0.8852, 0.7328, 0.6689], ["O", 0.6692, 0.524, 0.3861], ["O", 0.455, 0.3099, 0.7534], ["O", 0.5848, 0.348, 0.4744], ["O", 0.7674, 0.3381, 0.771], ["O", 0.4016, 0.6382, 0.7972], ["O", 0.8114, 0.3874, 0.5601], ["O", 0.7614, 0.1101, 0.2912], ["Tm", 0.4642, 0.9357, 0.393], ["Tm", 0.1141, 0.6184, 0.3954], ["Tm", 0.3188, 0.5636, 0.4766], ["O", 0.3349, 0.4646, 0.3898], ["O", 0.3777, 0.8531, 0.5725], ["Tm", 0.6212, 0.1965, 0.522], ["Tm", 0.5442, 0.499, 0.523], ["Tm", 0.6465, 0.8704, 0.2951], ["Tm", 0.9891, 0.496, 0.2823], ["O", 0.584, 0.4989, 0.6055], ["O", 0.465, 0.881, 0.3075], ["Tm", 0.0775, 0.9193, 0.6385], ["Tm", 0.6486, 0.5327, 0.2948], ["O", 0.8996, 0.8934, 0.4297], ["O", 0.1075, 0.4525, 0.4442], ["Tm", 0.9367, 0.8372, 0.5093], ["O", 0.4212, 0.605, 0.5581], ["Tm", 0.7266, 0.2524, 0.3367], ["O", 0.1314, 0.637, 0.217], ["O", 0.6895, 0.3918, 0.6666], ["O", 0.4298, 0.3498, 0.3109], ["O", 0.4561, 0.9852, 0.8023], ["O", 0.8024, 0.2707, 0.4664], ["O", 0.9057, 0.4498, 0.3702], ["O", 0.756, 0.4011, 0.2774], ["O", 0.1722, 0.9663, 0.4815], ["O", 0.0431, 0.0143, 0.5681], ["O", 0.2857, 0.9969, 0.2421], ["Tm", 0.2583, 0.8003, 0.2815], ["Tm", 0.1336, 0.2802, 0.4184], ["Tm", 0.5561, 0.8288, 0.5307], ["O", 0.2461, 0.1597, 0.3973], ["O", 0.5004, 0.0916, 0.7], ["Tm", 0.972, 0.364, 0.7767], ["Tm", 0.4536, 0.3493, 0.406], ["O", 0.0117, 0.7023, 0.4464], ["Tm", 0.4874, 0.6128, 0.64], ["Tm", 0.826, 0.3065, 0.6426], ["O", 0.4121, 0.2007, 0.5683], ["O", 0.8535, 0.1653, 0.8219], ["Tm", 0.2087, 0.7975, 0.51], ["Tm", 0.5209, 0.9413, 0.6478], ["O", 0.2019, 0.0813, 0.8248], ["Tm", 0.9683, 0.1418, 0.2953], ["O", 0.9949, 0.2692, 0.6037], ["O", 0.084, 0.0188, 0.3118], ["O", 0.8525, 0.9527, 0.2355], ["O", 0.5159, 0.1631, 0.3666], ["Tm", 0.0064, 0.1079, 0.8191], ["Tm", 0.4571, 0.2871, 0.648], ["Tm", 0.1964, 0.6689, 0.619], ["O", 0.9609, 0.9507, 0.886], ["O", 0.9816, 0.5326, 0.6506], ["O", 0.1374, 0.2927, 0.767], ["Tm", 0.8072, 0.0635, 0.4465], ["O", 0.1278, 0.5736, 0.7561], ["O", 0.3693, 0.7108, 0.674], ["O", 0.6531, 0.9019, 0.3837], ["O", 0.3311, 0.362, 0.4843], ["O", 0.0939, 0.3532, 0.2758], ["O", 0.6466, 0.8371, 0.6182], ["O", 0.198, 0.8245, 0.6762], ["O", 0.261, 0.905, 0.3594], ["Tm", 0.7687, 0.8364, 0.7086], ["Tm", 0.8212, 0.5707, 0.6021], ["Tm", 0.9468, 0.8244, 0.2677], ["O", 0.9437, 0.1656, 0.3778], ["O", 0.2086, 0.6065, 0.3229], ["O", 0.1691, 0.8402, 0.7789], ["H", 0.8029, 0.5621, 0.2107], ["H", 0.8388, 0.9844, 0.2011], ["H", 0.1689, 0.5906, 0.1953], ["H", 0.3325, 0.0334, 0.2081], ["H", 0.2534, 0.1102, 0.8582], ["H", 0.4298, 0.9716, 0.8399], ["H", 0.8717, 0.9153, 0.9038], ["H", 0.5029, 0.6948, 0.7956]]}, "definitions": "The barrier for holes is the channel's valence edge less the insulator's, and that for electrons is the insulator's conduction edge less the channel's. By our own rule, the glass's valence edge passes over one filled level for every 20 anions, which in oxides usually puts it 0.2 to 0.7 eV under the highest, and with nitrogen can put it further. Its conduction edge passes over up to as many empty levels that are spread over fewer than ten atoms.", "run_times": ["r²SCAN and HSE06 on the channel in our DFT code, 2 runs (3 to 12 atoms): 8 to 30 s each on 16 vCPUs (AMD EPYC, Intel Xeon).", "melt, quench and vibrations of the glass with PET-MAD, 6 runs (100 atoms): 1,040 to 2,305 s each on 4 vCPUs (AMD EPYC, Intel Xeon).", "r²SCAN relaxation of the glass in our DFT code, 6 runs (100 atoms): 101 to 878 s each on 16 vCPUs (AMD EPYC, Intel Xeon).", "levels of the glass in our DFT code, once with HSE06 and twice with dielectric-dependent PBE0, 6 runs (100 atoms): 205 to 472 s each on 16 vCPUs (AMD EPYC, Intel Xeon).", "melt and quench of the film with PET-MAD, 16 runs (122 atoms): 722 to 2,474 s each on 4 vCPUs (AMD EPYC, Intel Xeon).", "relaxation of the sheet on the film with PET-MAD and D3, 16 runs (158 atoms): 366 to 921 s each on 4 vCPUs (AMD EPYC).", "r²SCAN+rVV10 relaxation of the stack in our DFT code, 16 runs (158 atoms): 73 to 253 s each on 16 vCPUs (AMD EPYC, Intel Xeon)."]}